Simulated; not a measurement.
{"formula": "La8SnGe5", "space_group": "I-4", "property": "orbital make-up of the electronic states", "method": {"name": "r²SCAN, with Löwdin's projections of the states", "program": "our DFT code", "known_error": "In our tests on 61 crystals, our DFT code and VASP agreed within 0.05 eV on a centre and 1 point on a share nine times in ten, but another choice of orbitals often changes a share by 10 to 60% of itself, and typically moves a centre by 0.1 eV, or by 0.3 for an early metal's d and 0.7 for a metal's p."}, "notes": ["Our DFT code projects the states on free atoms' orbitals, made orthogonal by Löwdin's method, and our own script averages over energy, so counts and shares are approximate.", "A shell's centre is the mean energy of the middle 80% of its filled states, over all its element's atoms, and its marks are the means around their 10% and 90% points. Its count includes its share of the bonds, so a formally empty shell has one too.", "Energies are from the Fermi level, and states are counted down to −12 eV, or −17 for La 5d, Sn 5s, Sn 5p, Ge 4s and Ge 4p. A shell may have gaps between its marks, so its centre is a mean and needn't be a level. Weight in a distant band can pull a mark far out, and the centre too.", "Densities of states are of both spins, and are converged to about 5%, except beside narrow peaks and in dips. Those at the Fermi level are averaged over about 0.1 eV, so beside a steep edge they take in its tail.", "The rest of the states lies in shells that aren't named, such as most elements' outer s, or in no orbital, as between the atoms. Most metals' empty p shells aren't projected on, so their neighbours' counts and shares take in part of that weight.", "The d shell of La is wide enough to take in part of the neighbours' states, so its weight in the filled states and at the Fermi level can be too high.", "The f shell of La is empty in the free atom, so its count is mixed in from other states, and its weight in the filled states and at the Fermi level depends much on the projection.", "These states are calculated without spin–orbit coupling, which would split Sn 5p."], "caution": "The crystal's structure or ground state is in some doubt; see the notes after the results.", "structure": {"cell": {"a": 9.48, "c": 9.468}, "sites": [["La", "8g", 0.0648, 0.1869, 0.3121], ["La", "8g", 0.0676, 0.3241, 0.9382], ["Sn", "2a", 0, 0, 0], ["Ge", "2c", 0, 0.5, 0.25], ["Ge", "8g", 0.1252, 0.2505, 0.6258]], "relaxed_in": "r²SCAN", "starting_structure": "a calculated one from the Alexandria database"}, "values": {"filled_shells": {"La 5d": {"electrons_per_atom": 2.0, "centre_eV": -1.83, "lower_mark_eV": -6.2, "upper_mark_eV": -0.7}, "La 4f": {"electrons_per_atom": 0.1, "centre_eV": -1.14, "lower_mark_eV": -3.7, "upper_mark_eV": -0.5}, "Sn 5s": {"electrons_per_atom": 1.3, "centre_eV": -6.84, "lower_mark_eV": -7.0, "upper_mark_eV": -6.2}, "Sn 5p": {"electrons_per_atom": 3.0, "centre_eV": -1.44, "lower_mark_eV": -2.6, "upper_mark_eV": -0.6}, "Ge 4s": {"electrons_per_atom": 1.4, "centre_eV": -7.64, "lower_mark_eV": -7.9, "upper_mark_eV": -7.1}, "Ge 4p": {"electrons_per_atom": 3.0, "centre_eV": -1.45, "lower_mark_eV": -2.5, "upper_mark_eV": -0.6}}, "states_at_the_fermi_level_per_eV_per_atom": 0.026, "mean_states_per_eV_per_atom_in_ranges_from_the_fermi_level": {"−1.5 to 0 eV": 0.92, "−0.3 to 0 eV": 0.035, "0 to 0.3 eV": 0.48, "0 to 1.5 eV": 0.91}, "shares_at_the_fermi_level_percent": {"La 5d": 74, "Ge 4p": 12, "La 4f": 7, "Sn 5p": 3, "Ge 4s": 1, "the rest": 3}, "states_at_the_fermi_level_per_eV_per_atom_of_its_element": {"La 5d": 0.034, "La 4f": 0.003, "Sn 5s": 0.001, "Sn 5p": 0.01, "Ge 4s": 0.001, "Ge 4p": 0.009}}, "ground_state": {"method": "r²SCAN", "program": "our DFT code", "energy_above_hull_meV_per_atom": 10, "magnetic_order": "none"}, "notes_on_the_results": {"notes": ["Within 1.5 eV of the Fermi level the density of states, per eV and atom and averaged over about 0.1 eV, is highest (1.94) at the lower end of that range. Within 1.5 eV of the Fermi level it is lowest (0.022) at −0.10 eV.", "The remaining notes are on the crystal's structure and ground state.", "The ground state's bands, in r²SCAN, touch or overlap only slightly, and that functional can close a real gap."]}, "run_times": {"this_property": ["Our DFT code, r²SCAN single point with density of states (14 atoms, 6×6×6 k-mesh, 10×10×10 k-mesh for the density of states): 2.3 min on 16 vCPUs (AMD EPYC)."]}}